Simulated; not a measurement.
{"formula": "Li2SrCaCl6", "space_group": "R3", "property": "refractive index and optical absorption", "method": {"name": "r²SCAN+rVV10 by independent particles, moved to HSE06's gap, without excitons, local fields, phonons or spin–orbit coupling", "program": "dft", "known_error": "In our tests on 54 crystals with direct gaps over 1.2 eV, it missed the refractive index measured below the gap by 3% on average, while Abbe numbers were about a quarter too high, and absorption near the edge was often only half the measured."}, "notes": ["The onsets rest on HSE06's gap, which is too narrow in such halides, and leave out excitons, which lower a real edge and so take back part of that error. In our tests on five, that gap lay from 1.5 eV under the measured edge of absorption to 0.3 above it.", "The remaining notes are on the crystal's structure and ground state.", "The gap of a halide in r²SCAN+rVV10 is typically 25 to 35% too narrow, by our tests."], "values": {"refractive_index_at_long_wavelengths": 1.69, "electronic_permittivity": 2.86, "refractive_index_at_589_nm": 1.71, "refractive_index_at_589_nm_by_polarisation": {"across c": 1.72, "along c": 1.7}, "birefringence_at_long_wavelengths": 0.011, "birefringence_at_589_nm": 0.012, "abbe_number": 48, "onset_of_direct_absorption_at_1_per_μm_eV": 7.08, "onset_above_band_gap_eV": 0.09, "onset_of_direct_absorption_at_10_per_μm_eV": 7.51, "direct_absorption_at_589_nm_per_μm": 0, "efficiency_of_an_ideal_solar_cell_0.5_μm_thick_by_direct_absorption_percent": 0.0}, "structure": {"cell": {"a": 6.752, "c": 17.897}, "sites": [["Li", "3a", 0, 0, 0], ["Li", "3a", 0, 0, 0.4964], ["Sr", "3a", 0, 0, 0.2078], ["Ca", "3a", 0, 0, 0.7002], ["Cl", "9b", 0.0051, 0.3733, 0.7605], ["Cl", "9b", 0.0085, 0.6084, 0.2624]], "relaxed_in": "r²SCAN+rVV10", "starting_structure": "a calculated one from the Alexandria database"}, "ground_state": {"method": "r²SCAN+rVV10", "program": "dft", "energy_above_hull_meV_per_atom": 42, "magnetic_order": "none"}, "notes_on_the_results": {"notes": ["Every transition is moved up by 0.75 eV, which makes the least direct gap 6.99 eV, as in HSE06. That is also its band gap.", "The transition across r²SCAN+rVV10's least direct gap, at Γ, is allowed: its Kane energy 2|p|²/m is 2.27 eV, as a mean over polarisations (0.00 across c and 6.8 along c). Another strong transition lies only 0.12 eV higher, and isn't counted.", "Some polarisation reaches 1 per μm at 7.01 eV, and at 7.11 eV all of them do, a spread of 0.11 eV. By axis, it is first reached at 7.11 eV across c and 7.01 eV along c.", "Up to 14 eV, the mean ε₂, smoothed by 0.1 eV, has peaks of 4.5 at 8.9 eV and 3.3 at 12.9 eV."]}, "run_times": {"this_property": ["HSE06 single point with band energies (10 atoms, 3×3×3 k-mesh, bands at 4 k-points): 21 s on 16 vCPUs (Intel Xeon).", "r²SCAN+rVV10 single point with independent-particle optics (10 atoms, 4×4×4 k-mesh, 92 bands, k·p interpolation between the k-points): 54 s on 4 vCPUs (Intel Xeon).", "r²SCAN+rVV10 single point with independent-particle optics (10 atoms, 4×4×4 k-mesh, 1 k-point for the optics, 39 empty bands): 35 s on 4 vCPUs (Intel Xeon).", "Together these used 12 vCPU-minutes."]}}